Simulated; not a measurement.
{"formula": "BaFe2(PO4)2", "space_group": "P1", "property": "core-level binding energy in X-ray photoemission", "of": {"line": "P 2p3/2"}, "method": {"name": "r²SCAN+U (U = 2.5 eV on Fe) without the valence electrons' spin–orbit coupling, with a core electron taken out of one atom in a supercell of 52 atoms, and the valence electrons relaxed (ΔSCF)", "program": "dft", "known_error": "We have set no line with a U against a measurement. Without one, r²SCAN's own energies in crystals with a gap were usually too high, by up to 1.3 eV for a 1s line and 3.8 for others."}, "notes": ["The spins were started in the crystal's antiferromagnetic order.", "Counted from the valence band's top, an energy tells as much of that top as of the atom's charge, and a spectrum that is counted from the Fermi level would lie higher.", "The sites of P are numbered as the structure lists them, and a value without a site is the mean over its atoms.", "The energies are the calculation's own, with no measured line to set their scale. In the supercell, the DFT code's search for a lower state of the electrons was off. Satellites, vibrations and surfaces are left out.", "The remaining notes are on the crystal's structure and ground state.", "In our tests on oxides, the gap in r²SCAN with a U missed measured ones by 0.5 eV on average, and was about as often too wide as too narrow.", "r²SCAN+U can choose the wrong magnetic order, or give one to a crystal that really has none.", "With a U, an order of the d orbitals can distort a crystal far more than it really does."], "values": {"binding_energy_from_the_valence_band_top_eV": 134.1, "binding_energy_from_the_valence_band_top_by_site_eV": {"P1": 134.09, "P2": 134.12}, "counted_from": "the valence band's top"}, "structure": {"cell": {"a": 4.882, "b": 4.887, "c": 8.27, "alpha": 73.25, "beta": 73.7, "gamma": 60.16}, "sites": [["Ba", "1a", 0, 0, 0], ["Fe", "1a", 0.1728, 0.1665, 0.4898], ["Fe", "1a", 0.8265, 0.8405, 0.5106], ["P", "1a", 0.4232, 0.4301, 0.7279], ["P", "1a", 0.5822, 0.5792, 0.2728], ["O", "1a", 0.1552, 0.4438, 0.6528], ["O", "1a", 0.2579, 0.853, 0.3394], ["O", "1a", 0.3497, 0.3614, 0.9215], ["O", "1a", 0.4347, 0.7567, 0.6679], ["O", "1a", 0.5769, 0.2495, 0.3419], ["O", "1a", 0.6369, 0.6411, 0.0791], ["O", "1a", 0.7536, 0.1609, 0.665], ["O", "1a", 0.8579, 0.5733, 0.3352]], "relaxed_in": "r²SCAN+U (U = 2.5 eV on Fe)", "starting_structure": "a calculated one from the Materials Project"}, "ground_state": {"method": "r²SCAN+U", "program": "dft", "energy_above_hull_meV_per_atom": 0, "magnetic_order": "antiferromagnetic"}, "notes_on_the_results": {"notes": ["The same calculation in plain r²SCAN gives a mean of 135.23 eV.", "The hole leaves the supercell charged. The DFT code adds 0.70 eV for its periodic images, with the electrons' permittivity of 3.3 to 3.6 that it gives in PBEsol+U.", "The remaining notes are on the crystal's structure and ground state.", "The crystal's relaxation began in space group R-3 with 13 atoms in the primitive cell, and didn't keep that symmetry."]}, "run_times": {"this_property": ["r²SCAN+U single point (26 atoms, 16 k-points, spin-polarised): 32 s on 4 vCPUs (AMD EPYC).", "PBEsol+U DFPT permittivity and Born charges with their ground state (26 atoms, 36 k-points, 96-point k-mesh for the field's response in a reduced basis, spin-polarised): 5.3 min on 16 vCPUs (AMD EPYC).", "pydefect, image-charge correction: 2 s on 4 vCPUs (AMD EPYC).", "r²SCAN+U ΔSCF core-level binding energy from a ground state and a core-hole run, 2 runs (52 atoms, 8 k-points, spin-polarised): 2.6 to 2.9 min each on 16 vCPUs (AMD EPYC).", "r²SCAN single point (26 atoms, 16 k-points, spin-polarised): 95 s on 4 vCPUs (AMD EPYC).", "r²SCAN ΔSCF core-level binding energy from a ground state and a core-hole run, 2 runs (52 atoms, 8 k-points, spin-polarised): 2.1 to 2.8 min each on 16 vCPUs (AMD EPYC).", "Together these used 4.3 vCPU-hours."]}}